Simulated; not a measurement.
{"formula": "YbPt2", "space_group": "Fd-3m", "property": "plasma frequency and Fermi velocity", "method": {"name": "r²SCAN", "program": "The DFT code and BoltzTraP2 26.3.1", "known_error": "In our tests on 28 metals, its plasma frequencies missed the measured ones by 13% in the median and were mostly too high, most of all in the magnets Fe and FeSn, at 1.7 and 2.6 times the measured."}, "notes": ["BoltzTraP2 interpolated the bands from 165 irreducible k-points. The sums over the Fermi surface are at 300 K, without spin–orbit coupling. The plasma frequency is Drude's, unscreened. All electrons are taken to have one mean free path λ, which isn't calculated. Correlations that make electrons heavier are left out.", "The remaining notes are on the crystal's structure and ground state.", "r²SCAN binds trivalent Yb too weakly, by about 0.6 eV for each Yb atom beyond its usual error, and divalent YbCl₂ by 0.4, in our tests against measurement. It also puts Yb's filled 4f levels too high, which narrows the gap of a compound of divalent Yb or closes it."], "caution": "The crystal's structure or ground state is in some doubt; see the notes after the results.", "values": {"plasma_frequency_eV": 4.33, "rms_fermi_velocity_1e5_m_per_s": 3.27, "resistivity_times_mean_free_path_1e-16_ohm_m2": 9.68}, "structure": {"origin_choice": 2, "cell": {"a": 7.617}, "sites": [["Yb", "8a", 0.125, 0.125, 0.125], ["Pt", "16d", 0.5, 0.5, 0.5]], "relaxed_in": "r²SCAN", "starting_structure": "a measured one from the Crystallography Open Database"}, "ground_state": {"method": "r²SCAN", "program": "dft", "energy_above_hull_meV_per_atom": 0, "magnetic_order": "none"}, "notes_on_the_results": {"notes": ["On their own k-mesh, these sums have 1.24 states per eV and atom at the Fermi level.", "The remaining notes are on the crystal's structure and ground state.", "Learned potentials relaxed some other structures of this formula and put them higher, and DFT didn't calculate them, so one may still be lower.", "Spin–orbit coupling takes the ground state's density of states at the Fermi level from 1.18 to 1.97 per eV per atom. So large a change may come from a sharp peak, and is then unreliable."]}, "run_times": {"this_property": ["r²SCAN single point with band energies, 5 runs (6 atoms, 432 k-points): from 12 s (bands at 35 k-points) to 30 s (bands at 320 k-points) on 4 vCPUs (AMD EPYC), summing to 1.7 min.", "BoltzTraP2, band interpolation and Boltzmann transport, 3 runs (6 atoms, 20 bands): from 18 s (35 irreducible k-points) to 22 s (72 irreducible k-points) on 4 vCPUs (AMD EPYC), summing to 60 s.", "Together these used 11 vCPU-minutes."]}}